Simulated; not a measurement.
{"formula": "InGa7N8", "space_group": "Cm", "property": "point defect", "of": {"defect": "Ga on In's site"}, "method": {"name": "DD-RSH-CAM supercell at one k-point, with the atoms held where r²SCAN left them after a search in PBEsol, and corrected for its size", "program": "VASP 6.6.1, with our DFT code for the band gap and the permittivities, and pydefect 0.10.1 for the correction", "known_error": "This sort of defect wasn't checked systematically, but donors' levels deeper than 0.1 eV were 0.4 eV from measured ones on average, and anion vacancies' 0.2 eV."}, "notes": ["Charges from +2 to −2 were calculated, in a supercell of 64 atoms whose images lie 10.0 Å apart. There, at one mean-value k-point, away from Γ, VASP relaxed 13 defect structures with PBEsol, and then, with r²SCAN, the best at each charge that the defect held. A relaxation stops, often at its first step in the second functional, once it is predicted to gain under 4 meV more in the first or 8 meV in the second, and that gain is counted. One that runs out of steps may have up to 50 meV left. The size correction (after Kumagai and Oba) uses a static permittivity of 10.0 to 11.0 by axis.", "An electron that might trap itself beside it wasn't sought. Only the nearest neighbours are listed, so longer bonds may be left out.", "The remaining notes are on the crystal's structure and ground state.", "The gap in r²SCAN is typically 20 to 30% too narrow, by our tests."], "values": {"host_band_gap_eV": 3.06, "stable_charges": [0], "transition_levels": []}, "structure": {"cell": {"a": 10.509, "b": 6.455, "c": 7.669, "beta": 133.15}, "sites": [["In", "2a", 0, 0, 0], ["Ga", "2a", 0.0865, 0, 0.6668], ["Ga", "2a", 0.501, 0, 0.0054], ["Ga", "2a", 0.578, 0, 0.6665], ["Ga", "4b", 0.2498, 0.2524, 0.5026], ["Ga", "4b", 0.3363, 0.2496, 0.1729], ["N", "2a", 0.2018, 0, 0.0009], ["N", "2a", 0.2747, 0, 0.6686], ["N", "2a", 0.69, 0, 0.0039], ["N", "2a", 0.7544, 0, 0.6489], ["N", "4b", 0.0246, 0.2636, 0.1807], ["N", "4b", 0.4376, 0.2522, 0.5038]], "relaxed_in": "r²SCAN", "starting_structure": "an ordered model of a disordered alloy, made by putting other elements into a structure from the Materials Project or the Crystallography Open Database and relaxing it with the learned potential PET-OMat"}, "ground_state": {"method": "r²SCAN", "program": "our DFT code", "energy_above_hull_meV_per_atom": 30, "magnetic_order": "none"}, "notes_on_the_results": {"notes": ["VASP then ran DD-RSH-CAM on one of the defect's structures and on the perfect cell, with the atoms held. Those are the states that were stable in r²SCAN or might become so, and the hybrid hasn't tested any other charge. The valence-band top is the perfect cell's highest level, moved by r²SCAN's step from its k-point to the true top, and the gap of 3.1 eV is DD-RSH-CAM's by our DFT code. DD-RSH-CAM's share of exact exchange falls from 100% at short range to 18% at long range, which is the inverse of the crystal's electronic permittivity, and is half way between at 0.3 Å.", "The defect is neutral at every Fermi level, with no level found in the gap. No positive state was found to be stable in the gap. No negative state was found to be stable in the gap.", "Counting from the valence-band top, the study from r²SCAN's energies, in HSE06's gap of 2.7 eV, has no level in the gap.", "At a charge of 0, it has 4 N at 1.95 Å, where In had 4 N at 2.10 Å."]}, "run_times": {"this_property": ["Our DFT code, r²SCAN DFPT permittivity and Born charges with their ground state (16 atoms, 96 k-points, 336-point k-mesh for the density and further k-points of its own for the field's response): 64 s on 16 vCPUs (AMD EPYC).", "Our DFT code, RPA@r²SCAN dielectric matrix at one q-point with its ground state (16 atoms, 3 k-points, 792 empty bands, 150 eV screening cutoff): 16 s on 16 vCPUs (AMD EPYC).", "Our DFT code, DD-RSH-CAM single point (16 atoms, 45 k-points): 71 s on 16 vCPUs (AMD EPYC).", "Our DFT code, r²SCAN single point (16 atoms, 45 k-points): 10 s on 4 vCPUs (AMD EPYC).", "Our DFT code, HSE06 single point (16 atoms, 45 k-points): 62 s on 16 vCPUs (AMD EPYC).", "Our DFT code, r²SCAN single point with band energies (16 atoms, 100 k-points, bands at 4 k-points): 15 s on 4 vCPUs (AMD EPYC).", "Our DFT code, r²SCAN DFPT Γ-point phonons, permittivity and Born charges with their ground state (16 atoms, 96 k-points, 336-point k-mesh for the density and further k-points of its own for the field's response): 2.1 min on 16 vCPUs (AMD EPYC).", "pydefect, finite-size charge corrections, 12 runs: 2 s each on 4 vCPUs (Intel Xeon), summing to 24 s.", "Its runs, timed or not, include those on the perfect crystal, and the semilocal search for the defect's structures."]}}